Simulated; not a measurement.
{"formula": "SrRu2Al10", "space_group": "Cmcm", "property": "optical response and colour of a metal", "method": {"name": "r²SCAN", "program": "dft", "known_error": "In our tests on 21 metals, its reflectance near 633 nm missed the measured one by 4 percentage points in the median, but by 19 to 28 in copper, TiN and AuAl₂, and in an earlier test by 38 in VN."}, "notes": ["The spectrum is that of independent particles, without local fields or spin–orbit coupling. The free electrons' damping isn't calculated, but taken as 0.1 eV. The transitions between bands are smeared by 0.1 eV, and their lifetimes, which would smooth peaks and dips, are left out.", "A reflectance is a flat surface's at normal incidence, and the colour is that of its mirror reflection in daylight. They and ε are means over polarisations. The film is free-standing and has that mean ε, and the sunlight is AM1.5G. The sphere is far smaller than the wavelength, and a value for a range is a mean over photon energy.", "The lowest plasmon is taken as the first energy at which ε₁ rises through zero with an ε₂ under 2, or under 5 if that zero is sharp. The strongest peak of energy loss can lie far higher. Over 8 eV ε₁ often grazes zero, so the plasmon can be many eV wide, and another zero could have counted. Its energy hasn't been tested against measurement."], "values": {"unscreened_plasma_energy_of_free_electrons_eV": 2.45, "least_unscreened_plasma_energy_over_polarisations_eV": 2.3, "polarisation_of_plasmon_and_onset": "none, as they are those of the mean ε", "lowest_plasmon_eV": 16.29, "interband_onset_eV": null, "reflectance_percent": {"450 nm": 59, "550 nm": 58, "633 nm": 56, "650 nm": 55}, "permittivity_at_633_nm": {"ε1": 14, "ε2": 30}, "interband_ε2": {"0.5 eV": 48, "0.75 eV": 35, "1 eV": 26, "1.25 eV": 23, "1.5 eV": 23, "2 eV": 31, "3 eV": 20, "5 eV": 10}, "colour_CIELAB": {"L*": 81, "a*": -1, "b*": -1, "C*": 1}, "sunlight_absorbed_by_an_opaque_piece_percent": 44, "daylight_through_a_10_nm_film_percent": 14, "width_of_hyperbolic_range_eV": 0.0, "absorption_of_a_small_sphere_in_water_um2_per_um3": {"400 to 700 nm": 9.5, "700 to 1350 nm": 4.0}, "mean_interband_ε2_from_800_to_2500_nm": 29}, "structure": {"cell": {"a": 9.117, "b": 10.307, "c": 9.183}, "sites": [["Sr", "4c", 0, 0.1203, 0.25], ["Ru", "8d", 0.25, 0.25, 0], ["Al", "8e", 0.229, 0, 0], ["Al", "8f", 0, 0.1636, 0.6012], ["Al", "8f", 0, 0.3775, 0.0489], ["Al", "8g", 0.1497, 0.6285, 0.25], ["Al", "8g", 0.2279, 0.3634, 0.25]], "relaxed_in": "r²SCAN", "starting_structure": "a calculated one from the Alexandria database"}, "ground_state": {"method": "r²SCAN", "program": "dft", "energy_above_hull_meV_per_atom": 1, "magnetic_order": "none"}, "notes_on_the_results": {"notes": ["The free electrons' plasma energy is 2.45 eV (2.3 along a, 2.5 along b and 2.5 along c). The mean ε₁ first rises through zero at 0.61 eV, but with an ε₂ of 38 that is too damped to count as a plasmon. The lowest zero that is sharp, or has little loss, is the plasmon at 16.29 eV.", "Up to 8 eV, the mean ε₂ of the transitions between bands has a local peak of 31 at 2.2 eV. It is already over 1 at 0.3 eV, the lowest energy that is looked at, so no onset is given. A clear window, in which it stays under 1 just above the plasmon, is looked for only where the plasmon lies under 5 eV.", "At 633 nm, depending on the polarisation, it reflects 56% along a, 52% along b and 59% along c, a contrast of 6 points by the unrounded values.", "The absorption of a small sphere of it in water has no strong, clear peak between 0.5 and 5 eV, but rises to 52 μm² per μm³ by 5 eV. The sphere's plasmon needs ε₁ near −3.5 and a small ε₂.", "From 2.38 eV to 3.19 eV, ε₁ is negative for one polarisation and positive for another, and that is the widest of several such stretches. But to count as hyperbolic it has to be larger in size than ε₂ in both, and no such range is 0.05 eV wide. Within that stretch it comes nearest at 2.59 eV, where ε is −0.93 + 27i along a, 2.9 + 24i along b and −3.8 + 30i along c."]}, "run_times": {"this_property": ["r²SCAN single point with independent-particle optics (26 atoms, 150 k-points, 75-point k-mesh for the optics, 232 bands, k·p interpolation between the k-points): 66 s on 16 vCPUs (AMD EPYC)."]}}